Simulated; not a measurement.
{"formula": "UTi3S8", "space_group": "C2/m", "property": "Bader charges", "method": {"name": "r²SCAN+rVV10, with Bader's analysis of the density", "program": "our DFT code", "known_error": "In our tests on over 100 crystals, our DFT code's and VASP's mean charges of an element differed by 0.01 e in the median, and by about 0.3 e at most, in perchlorates, where our DFT code's match a calculation with all the electrons."}, "notes": ["A Bader charge is not an oxidation state: in a salt it's usually smaller, and in an alloy it also counts how the atoms share the space.", "Our own script averages the atoms' charges, and gives any maximum of the density on a bond between two like atoms of a non-metal or metalloid to those atoms.", "Electrons between the atoms, as in an electride, count as an atom's unless the density has a maximum there.", "The values leave out spin–orbit coupling.", "The remaining notes are on the crystal's structure and ground state.", "A partly filled 5f shell has several states in r²SCAN, and a calculation can end in one that is up to 0.1 eV per atom above the lowest, with another gap and another ranking of the magnetic orders.", "The ground state's moments on uranium are the spins alone, without the orbital moments that spin–orbit coupling brings. The real moments on uranium, and their order, may be quite different, or they may vanish.", "r²SCAN puts the filled 5f levels of uranium too high and the empty ones too low, which can close a gap, and then makes its magnetic order unreliable.", "r²SCAN+rVV10 can give a metal moments that are too large, or that the real one lacks, and can choose the wrong order."], "caution": "The crystal's structure or ground state is in some doubt; see the notes after the results.", "values": {"mean_charges_e": {"U": 2.09, "Ti": 1.85, "S": -0.95}, "mean_basin_volumes_Å3": {"U": 17.9, "Ti": 9.0, "S": 26.8}}, "structure": {"cell": {"a": 12.334, "b": 7.173, "c": 7.179, "beta": 125.2}, "sites": [["U", "2a", 0, 0, 0], ["Ti", "2b", 0, 0.5, 0], ["Ti", "4e", 0.25, 0.25, 0], ["S", "4i", 0.2582, 0, 0.2393], ["S", "4i", 0.2555, 0, 0.768], ["S", "8j", 0.0078, 0.2678, 0.761]], "relaxed_in": "r²SCAN+rVV10", "starting_structure": "a calculated one from the Alexandria database"}, "ground_state": {"method": "r²SCAN+rVV10", "program": "our DFT code", "energy_above_hull_meV_per_atom": 73, "magnetic_order": "ferromagnetic", "kind_of_order_is_decided_in_this_method": false}, "notes_on_the_results": {"notes": ["The remaining notes are on the crystal's structure and ground state.", "The crystal's structure is within 0.1 Å of space group R-3m.", "The magnetic order is undecided, since the lowest states are too close to rank with confidence.", "Spin–orbit coupling takes the ground state's density of states at the Fermi level from 0.39 to 0.54 per eV per atom. So large a change may come from a sharp peak, and is then unreliable."]}, "run_times": {"this_property": ["Our DFT code, r²SCAN+rVV10 single point with Bader charges (12 atoms, 384 k-points, spin-polarised): 97 s on 16 vCPUs (Intel Xeon)."]}}